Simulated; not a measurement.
{"formula": "Eu2RhAl4Ge2", "space_group": "I4/mmm", "property": "Mössbauer parameters", "of": {"nucleus": "151Eu"}, "method": {"name": "r²SCAN", "program": "dft", "known_error": "In our tests its isomer shifts missed 26 measured ones by 1.3 mm/s on average, of a range of 14."}, "notes": ["The parameters are for atoms at rest. Velocities are for the γ ray of 21.54 keV. The coupling is eQVzz, for the ground level's tabulated quadrupole moment Q of +903 mb (Stone, IAEA, INDC(NDS)-0833, 2021).", "The isomer shift is against EuF₃, from the density at the nucleus by a straight line that is fitted to the measured shifts of 26 sites. It spreads the shifts of Eu(II) about half as widely again as they are measured. For Eu(III) it has held only in oxides and a fluoride. Beside Cl and Br, r²SCAN left that ion partly divalent, and its shift 4 mm/s too low. We haven't compared this nucleus's calculated couplings with measured ones.", "Spin–orbit coupling is left out, which can move the gradients at and beside Eu. In our tests it moved some heavy elements' by next to nothing, and Bi's in Bi₂Se₃ by over half.", "The gradients are those of the magnetic state, whose order, uneven filling of the orbitals or slight distortion can give a site a gradient or an asymmetry that the structure's symmetry forbids.", "In a metal, Eu that is really trivalent or of intermediate valence can come out too nearly divalent, with a shift that is several mm/s too low.", "The remaining notes are on the crystal's structure and ground state.", "r²SCAN puts Eu's filled 4f levels too high, which narrows the gap of a compound of divalent Eu or closes it, and its volume can be 5% too small.", "r²SCAN can choose the wrong magnetic order in a metal."], "structure": {"cell": {"a": 4.229, "c": 20.332}, "sites": [["Eu", "4e", 0, 0, 0.1861], ["Rh", "2a", 0, 0, 0], ["Al", "8g", 0, 0.5, 0.0668], ["Ge", "4e", 0, 0, 0.3471]], "relaxed_in": "r²SCAN", "starting_structure": "a guess, made by putting other elements into another crystal's structure, and relaxing or resizing it with learned potentials"}, "values": {"sites": {"Eu": {"isomer_shift_mm_per_s": -8.1, "quadrupole_coupling_mm_per_s": 4.86, "Vzz_1e21_V_per_m2": 3.87, "asymmetry": 0, "Vzz_axis": "along c (towards a neighbouring Ge)"}}}, "ground_state": {"method": "r²SCAN", "program": "dft", "energy_above_hull_meV_per_atom": 0, "magnetic_order": "antiferromagnetic"}, "notes_on_the_results": {"notes": ["No hyperfine field is given, since in our tests at Eu and Gd its contact part was 3 to 8 times the whole measured field."]}, "run_times": {"this_property": ["r²SCAN single point with electric field gradients, 2 runs (18 atoms, spin-polarised): 34 s (288 k-points) and 61 s (512 k-points) on 16 vCPUs (Intel Xeon)."]}}